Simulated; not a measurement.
{"step": "Ru(C6H6)* → Ru(cyclo[CCHCHCHCHCH])* + H*", "abbreviations": {"C6H6": "benzene, C6H6"}, "face": "Ru(10-15)", "about": "Part of a network of reactions for the thermal atomic layer deposition of Ru on itself. The slab was cut from the crystal at rev-vdW-DF2's lattice (a = 2.711, c = 4.276 Å), and is 7.2 Å thick, with its lowest 50% of atoms held. It has narrow (0001) terraces, between steps of both close-packed sorts. In rev-vdW-DF2's tests of this slab with Cl, CO and an adatom, a finer k-mesh than the energies' moved an energy of adsorption by up to 0.01 eV (0.6%), a wider cell (where the site was the same) by 0.01 eV (0.6%), and more held layers by 0.13 eV (7.0%), where the percentages are of those energies' mean size.", "method": "Plane-wave PAW DFT in our DFT code. rev-vdW-DF2 made the structures and vibrations, from starts that learned potentials proposed, and r²SCAN+rVV10, optB88-vdW and RPBE are single points on those structures. optB88-vdW is close kin to rev-vdW-DF2, so their agreement shows little, and RPBE has no dispersion, so it binds large fragments too weakly. A star marks what is adsorbed. Each fragment is alone in its cell on a clean face, where a film that grows is crowded and rough. Energies are electronic, with no zero-point energy unless they say so. The slab is Ru80, with its lowest 40 atoms held, in a cell of 1.35 nm² by 25 Å, with a dipole correction. Its k-mesh is 2×2 shifted for structures and 3×3 for energies, which are extrapolated from a Gaussian smearing of 0.2 eV. Each energy had a search for lower electronic states. rev-vdW-DF2's also tested for a magnet, and the other methods have spin only where it found one. Wavenumbers are with the slab held still, so by the reduced mass the stretch of a bond to one of its atoms is too low, by up to about half where that atom is much the lighter. Reactants and products are each at their lowest found, and apart, from runs that aren't among those timed here. Atoms count as bonded within 1.22 times the sum of their covalent radii plus 0.1 Å, and hollows of different stacking aren't told apart.", "search": "The learned potential PET-MAD began 18 scans and 40 guesses with the bonds half made, and refined the lowest, which it also tried at 24 other places. Another learned potential climbed from 32 copies of the lowest tops. A saddle from a separate search was tried too. DFT tried 4 of the lowest paths, and a lower one may exist. Moves between sites and conformers are taken to be faster than the step. One calculator jumped between all these structures, which is the likely cause of any warning on its trajectory's energy.", "known_errors": ["Against 15 barriers of small molecules on Ru, Rh, Ir and NiAl, derived from measurements (three are those of functionals that match molecular beams, one of them RPBE), the mean absolute error was 0.41 eV (46% of the mean size) in rev-vdW-DF2, 0.50 (55%) in r²SCAN+rVV10, 0.35 (39%) in optB88-vdW and 0.16 (18%) in RPBE. On average rev-vdW-DF2 put the 7 from the gas 0.56 eV (77%) too low, the 5 splittings on the surface 0.29 eV (31%) too low and the 3 recombinations 0.28 eV (22%) too high. In rev-vdW-DF2, 29 differences between them of over 0.2 eV (0.87 on average) were 58% off, and 86% had the right sign. So rev-vdW-DF2 missed our pass mark (0.2 eV and 25%, with differences under 50% off and 85% right in sign). RPBE met it. Trends between faces are barely tested. No measured case had a halogen, a precursor or a large ligand, or was on Mo or a silicide.", "In all 26 whole reactions that were checked against tabulated enthalpies (of metal halides, carbonyls and RuO₄), all four methods put the way from the gaseous precursor to the film too far uphill, by a mean 1.6 to 1.9 eV a molecule (47% to 57% of the mean size). Their spread doesn't show this error, and how it's shared among the steps is unknown.", "A random 162 steps were searched again on PET-MAD alone, about three times as hard and from another seed. In rev-vdW-DF2 its top was over 0.1 eV lower (about 14% of a typical barrier) in 24, and that much higher in 11. Only 10 of the lower ones were converged saddles that lead to the products, and those were at most 0.5 eV lower.", "As a test of the program alone, VASP made r²SCAN+rVV10 single points on the same structures for 1099 steps of smaller fragments without spin. Its barriers differed from our DFT code's by a mean 0.004 eV (0.6% of their mean size), and by at most 0.03."], "outcome": "The top is a saddle that was converged on DFT's forces, with a negative curvature along its mode. DFT relaxations from its two sides gave the structures before and after it. Those could stop at 0.05 eV/Å, so either may be a shelf and no true minimum.", "top_above_the_reactants_eV": {"rev-vdW-DF2": 0.85, "r²SCAN+rVV10": 0.84, "optB88-vdW": 0.99, "RPBE": 1.18, "range": "0.34 eV, 35% of their mean size (0.15 eV without RPBE)"}, "reaction_energy_eV": {"rev-vdW-DF2": 0.02, "r²SCAN+rVV10": -0.07, "optB88-vdW": 0.12, "RPBE": 0.26, "range": "0.33 eV, 281% of their mean size (0.19 eV without RPBE)", "signs": "differ"}, "rates": {"about": "By transition-state theory, at kT/h over the highest in free energy of the top and the two sides, with no tunnelling, diffusion or count of equivalent paths. Where two fragments meet, a constant is per site, and is to be multiplied by both coverages. The adsorbate's atoms vibrate harmonically on a rigid slab, with imaginary modes and those under 50 cm⁻¹ raised to that, which understates the entropy of what is loosely bound.", "°C": [200, 300, 400], "forward": {"rev-vdW-DF2_zero_point_change_to_the_top_eV": -0.18, "rev-vdW-DF2_prefactor_over_the_top_at_300_°C_per_s": "4.7e+12", "log10_rate_constant_per_s": {"rev-vdW-DF2": [5.5, 6.8, 7.7], "r²SCAN+rVV10": [5.6, 6.9, 7.8], "optB88-vdW": [4.0, 5.5, 6.7], "RPBE": [2.0, 3.9, 5.3], "range": [3.6, 3.0, 2.5], "range_without_RPBE": [1.6, 1.4, 1.1]}}, "backward": {"rev-vdW-DF2_zero_point_change_to_the_top_eV": -0.03, "rev-vdW-DF2_prefactor_over_the_top_at_300_°C_per_s": "5.6e+12", "log10_rate_constant_per_s": {"rev-vdW-DF2": [4.2, 5.7, 6.8], "r²SCAN+rVV10": [3.3, 5.0, 6.2], "optB88-vdW": [3.7, 5.3, 6.4], "RPBE": [3.2, 4.9, 6.1], "range": [1.0, 0.8, 0.7], "range_without_RPBE": [0.9, 0.7, 0.6]}}}, "in_rev-vdW-DF2": {"apart": {"Ru(C6H6)*": "Ru to 5 Ru; C to 1 Ru (×4)", "Ru(cyclo[CCHCHCHCHCH])*": "Ru to 5 Ru; C to 1 Ru (×3); C to 2 Ru", "H*": "H to 2 Ru"}, "along_the_path": {"before": {"eV_against_the_top_on_the_structures_mesh": -0.22, "parting_C6–H7_Å": 1.16, "bonded": "Ru to 5 Ru; C to 2 Ru; C to 1 Ru (×5)"}, "top": {"eV_against_the_top_on_the_structures_mesh": 0.0, "parting_C6–H7_Å": 1.55, "bonded": "Ru to 5 Ru; C to 1 Ru (×6)"}, "after": {"eV_against_the_top_on_the_structures_mesh": -0.82, "parting_C6–H7_Å": 3.55, "bonded": "Ru to 5 Ru; C to 1 Ru (×6); H to 2 Ru"}}, "at_the_top": {"bonds_to_the_slab_Å": {"Ru1–Ru(s)": [2.47, 2.52, 2.55, 2.64, 2.69], "C2–Ru(s)": [2.49], "C4–Ru(s)": [2.19], "C6–Ru(s)": [2.3], "C8–Ru(s)": [2.32], "C10–Ru(s)": [2.17], "C12–Ru(s)": [2.26]}, "own_bonds_Å": {"C2–C4": 1.44, "Ru1–C6": 2.03, "C4–C6": 1.47, "Ru1–H7": 1.7, "C6–C8": 1.44, "C8–C10": 1.46, "C2–C12": 1.45, "C10–C12": 1.44}, "bader_charge_e": -0.49, "bader_charges_e": {"Ru1": 0.13, "C2": -0.13, "C4": -0.1, "C6": -0.21, "C8": -0.11, "C10": -0.13, "C12": -0.12}, "work_function_eV": {"clean": 4.87, "with_it": 4.43}, "d_band_centre_of_the_bonded_atoms_when_clean_eV": -1.45, "largest_move_of_a_slab_atom_Å": 0.2, "wavenumbers_cm-1": "860i 52 109 125 148 190 238 253 304 342 423 469 537 565 599 633 736 770 800 823 853 883 938 957 966 1094 1108 1215 1289 1322 1351 1382 1389 1677 3025 3042 3053 3061 3063", "structure_Å": "Ru1 0.00 0.00 0.61; C2 -2.66 -3.31 1.71; H3 -2.50 -4.34 2.06; C4 -1.49 -2.55 1.36; H5 -0.51 -3.01 1.48; C6 -1.54 -1.08 1.38; H7 -0.37 -0.49 2.20; C8 -2.78 -0.42 1.72; H9 -2.73 0.59 2.14; C10 -3.97 -1.21 2.03; H11 -4.77 -0.73 2.59; C12 -3.91 -2.65 2.01; H13 -4.68 -3.22 2.55; Ru(s) -0.08 -1.37 -1.51; Ru(s) -0.35 1.43 -1.48; Ru(s) -2.42 -0.21 -0.56; Ru(s) 2.11 -1.05 -0.12; Ru(s) 1.92 1.66 -0.13; Ru(s) -2.14 -2.94 -0.70; Ru(s) -4.53 -1.79 0.02"}}, "doubts": ["Some of these results are doubtful; see the notes after them."], "notes_on_the_results": {"doubts": ["Ru(cyclo[CCHCHCHCHCH])* has a ring that lies on the slab, and holds its Ru by only one carbon, so it's well on the way to splitting."]}, "run_times": ["a search for a fragment's poses with the learned potential PET-MAD (93 atoms): 263 s on 16 vCPUs (AMD EPYC).", "a search for a step's saddles with the learned potential PET-MAD (93 atoms): 493 s on 16 vCPUs (AMD EPYC).", "rev-vdW-DF2 search for a saddle and its ends in our DFT code, with the learned potential PET-MAD choosing the steps, 3 runs (93 atoms): 635 to 944 s each on 16 vCPUs (AMD EPYC).", "rev-vdW-DF2 relaxation of a slab in our DFT code (80 atoms): 45 s on 16 vCPUs (AMD EPYC).", "rev-vdW-DF2 single point on a slab in our DFT code, with a search for lower electronic states, 3 runs (80 to 93 atoms): 31 to 407 s each on 16 vCPUs (AMD EPYC).", "r²SCAN+rVV10 single point on a slab in our DFT code, with a search for lower electronic states, 2 runs (80 to 93 atoms): 170 to 209 s each on 16 vCPUs (AMD EPYC).", "optB88-vdW single point on a slab in our DFT code, with a search for lower electronic states, 2 runs (80 to 93 atoms): 45 to 63 s each on 16 vCPUs (AMD EPYC).", "RPBE single point on a slab in our DFT code, with a search for lower electronic states, 2 runs (80 to 93 atoms): 39 to 71 s each on 16 vCPUs (AMD EPYC).", "searches for saddles and their ends with a learned potential, and not DFT (93 atoms): 31 s on one shared H100.", "rev-vdW-DF2 force constants of an adsorbate by finite differences in our DFT code, 3 runs (93 atoms): 406 to 696 s each on 16 vCPUs (AMD EPYC)."]}